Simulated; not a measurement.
{"formula": "Li2CdHfF8", "space_group": "I-4", "property": "spin–orbit splittings at the band edges", "method": {"name": "r²SCAN with spin–orbit coupling", "program": "dft", "known_error": "In our tests on 11 semiconductors with no atom heavier than tellurium, r²SCAN's split-off energies were typically 5% under the measured ones (in Carrier and Wei, arXiv:cond-mat/0403409), while its gaps are usually too narrow, and its spin splittings have had only one test against measurement (Sakano et al., arXiv:1205.3005)."}, "notes": ["The bands, and so the gap, were made self-consistent with spin–orbit coupling, with no atom moved.", "Coordinates of k are in the reciprocal axes of the conventional cell.", "The remaining notes are on the crystal's structure and ground state.", "The gap of a halide in r²SCAN is typically 25 to 35% too narrow, by our tests."], "structure": {"cell": {"a": 5.076, "c": 10.473}, "sites": [["Li", "2a", 0, 0, 0], ["Li", "2c", 0, 0.5, 0.25], ["Cd", "2b", 0, 0, 0.5], ["Hf", "2d", 0, 0.5, 0.75], ["F", "8g", 0.1503, 0.2881, 0.9117], ["F", "8g", 0.1859, 0.784, 0.3205]], "relaxed_in": "r²SCAN", "starting_structure": "a calculated one, made by putting other elements into a structure from the Materials Project or the Crystallography Open Database and relaxing it with the learned potential PET-OMat"}, "values": {"r²SCAN_gap_without_the_coupling_eV": 6.71, "r²SCAN_gap_with_the_coupling_eV": 6.7, "valence_top_at": "near k = (0.39, 0.28, 0.5)", "conduction_bottom_at": "Γ", "valence_spin_splitting_meV": 16, "conduction_spin_splitting_meV": 0, "conduction_spin_splitting_coefficient_α_eV_Å": "under 0.05"}, "ground_state": {"method": "r²SCAN", "program": "dft", "energy_above_hull_meV_per_atom": 0, "magnetic_order": "none"}, "notes_on_the_results": {"notes": ["Without the coupling, neither edge is a threefold level that lies clear of the other bands, so no split-off energy is given.", "Spins at the valence edge: the band's two branches lie 16 meV apart. The edge is a valley away from the k-points at which time reversal makes them meet, so it has no linear coefficient.", "Spins at the conduction edge: the band's two branches lie within 1 meV of each other. Near Γ they have no splitting that is linear in k, or one with a coefficient under 0.05 eV Å. The fit gives about 0.007, which is too small to be resolved here."]}, "run_times": {"this_property": ["r²SCAN+SOC single point with band energies (12 atoms, 75 k-points, with a search for the band edges over many further k-points): 25 s on 16 vCPUs (Intel Xeon)."]}}